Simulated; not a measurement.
{"material": "amorphous Mg₀.₉Al₀.₁O₁.₀₅ on 4H-SiC", "family": "amorphous insulators on GaN and silicon carbide", "design": {"channel": "4H-SiC", "host": "Mg", "guest": "Al", "share": 0.1, "nitrogen": 0}, "what": "one cell of amorphous Mg₀.₉Al₀.₁O₁.₀₅", "formula": "Al6Mg58O67", "method": "Quenched from the melt with the learned potential PET-MAD, which also gave the vibrations, and relaxed with its cell in r²SCAN (our DFT code). The gap with vibrations is from one snapshot, so its difference from the gap at rest is noisy. A gap is at Γ. It passes over one filled level for every 20 anions, and up to as many empty ones that are spread over fewer than ten atoms. The optical permittivity is from r²SCAN in VASP.", "check_against_measurements": {"summary": "Barriers for holes were compared with 18 photoemission values from three groups, mostly of simple oxides on GaN. A change of insulator within one group's values was 0.63 eV off, against 1.03 eV for predicting no change, but among the metal oxides alone it was hardly better than predicting no change. Barriers for electrons failed the same check (1.6 eV off, no better than no change), and oxynitrides, the interface's own dipole and the other properties are unchecked.", "properties": {"barrier for holes": {"bar": "missed, with an error in a change of 0.63 eV, where 0.5 was allowed and predicting no change gives 1.03", "least_change_taken_as_resolved": "0.65 eV"}}, "failed": {"barrier for electrons": "an error in a change of 1.63 eV, against a bar of 0.50 and 1.60 for predicting no change"}}, "known_limit": "Against 12 measured cases on GaN and SiC, ten of this method's conduction edges were within about 0.8 eV, as often high as low. MgO's was about 3 eV too low, and that of an oxide of Al and Ti 1.5 eV too high. So a change in the barrier for electrons between insulators was no better than predicting none.", "caveats": ["By our own rule, a cell is partly crystallised if its cations' strongest Bragg peak is over half a perfect crystal's. Glassy ones have 0.15 to 0.4 of it, and some lie between.", "The hybrid's gaps of these glasses can miss those of real films by about 2 eV either way. Silica's is 9.9 eV against a measured 8.9 (Afanas'ev and Stesmans, 2000), and MgO's barriers on GaN are 2.3 eV for holes and 0.1 for electrons, against a measured 1.2 and 2.8 (Supardan and colleagues, 2019)."], "quench_ps": 14.4, "partly_crystallised": false, "density_g_cm3": 2.966, "optical_permittivity_zz": 2.882, "gap_ev": {"r2scan": 3.448, "hse06": 4.406, "dielectric_dependent_pbe0": 6.06, "dielectric_dependent_pbe0_with_vibrations": 5.9}, "cations": {"Al": {"anions_around": 4.0, "median_bond_angstrom": 1.767}, "Mg": {"anions_around": 4.655, "median_bond_angstrom": 2.03}}, "largest_force_left_ev_angstrom": 0.023, "structure_from_learned_potential": {"lattice_angstrom": [[11.425, 0.0, 0.0], [0.0, 11.425, 0.0], [0.0, 0.0, 11.425]], "sites_fractional": [["Mg", 0.4216, 0.4545, 0.4932], ["O", 0.9661, 0.584, 0.6247], ["O", 0.946, 0.818, 0.5885], ["Mg", 0.7713, 0.2129, 0.6747], ["Mg", 0.2875, 0.7588, 0.0703], ["Mg", 0.0768, 0.1269, 0.7362], ["O", 0.0057, 0.2528, 0.8471], ["O", 0.8055, 0.6633, 0.416], ["Mg", 0.5163, 0.4064, 0.2515], ["O", 0.0781, 0.2719, 0.075], ["Al", 0.9341, 0.7147, 0.7051], ["Mg", 0.6629, 0.2868, 0.4177], ["O", 0.2939, 0.1221, 0.0156], ["Al", 0.7889, 0.2917, 0.1505], ["Mg", 0.9673, 0.9789, 0.5355], ["O", 0.8648, 0.3535, 0.6726], ["Mg", 0.3622, 0.7405, 0.5691], ["Mg", 0.0535, 0.8697, 0.8962], ["O", 0.8017, 0.9027, 0.9946], ["Mg", 0.6777, 0.527, 0.0978], ["Mg", 0.2424, 0.2487, 0.1344], ["Mg", 0.5258, 0.8129, 0.0793], ["O", 0.3122, 0.1501, 0.4933], ["Mg", 0.5461, 0.1641, 0.2245], ["O", 0.6513, 0.3014, 0.2146], ["O", 0.1276, 0.9955, 0.5876], ["Mg", 0.6545, 0.1359, 0.9241], ["O", 0.3126, 0.3359, 0.8942], ["O", 0.6333, 0.207, 0.5777], ["O", 0.4818, 0.1424, 0.8696], ["O", 0.4178, 0.333, 0.6631], ["O", 0.8129, 0.1851, 0.0357], ["O", 0.193, 0.6976, 0.1994], ["O", 0.0067, 0.0826, 0.3858], ["O", 0.2993, 0.8532, 0.6837], ["Mg", 0.1949, 0.7784, 0.3546], ["O", 0.8298, 0.4398, 0.1331], ["Mg", 0.091, 0.4352, 0.1131], ["Mg", 0.5457, 0.9245, 0.7498], ["Mg", 0.7114, 0.6408, 0.8312], ["Mg", 0.5327, 0.2198, 0.7167], ["O", 0.3905, 0.7951, 0.4006], ["Al", 0.7595, 0.7742, 0.0693], ["Mg", 0.7769, 0.0271, 0.1039], ["O", 0.7525, 0.4315, 0.4294], ["O", 0.0932, 0.2447, 0.6146], ["O", 0.04, 0.5041, 0.2593], ["O", 0.6223, 0.5574, 0.2524], ["O", 0.6529, 0.686, 0.9972], ["Mg", 0.4736, 0.6076, 0.9649], ["O", 0.6695, 0.8211, 0.191], ["Mg", 0.0187, 0.9478, 0.2622], ["Mg", 0.9809, 0.6876, 0.4752], ["O", 0.6849, 0.8891, 0.4517], ["Mg", 0.8217, 0.4918, 0.5835], ["Mg", 0.4831, 0.1492, 0.4852], ["O", 0.9971, 0.7874, 0.3295], ["O", 0.3764, 0.5774, 0.617], ["Mg", 0.8948, 0.4246, 0.3193], ["O", 0.0702, 0.7422, 0.7818], ["O", 0.4094, 0.2668, 0.1881], ["Mg", 0.1356, 0.8273, 0.6342], ["O", 0.3101, 0.654, 0.911], ["O", 0.0549, 0.5096, 0.9623], ["Mg", 0.5102, 0.8965, 0.4893], ["O", 0.725, 0.6164, 0.6602], ["O", 0.9625, 0.0011, 0.8367], ["O", 0.197, 0.9499, 0.3029], ["Mg", 0.4833, 0.6571, 0.3137], ["Mg", 0.546, 0.6121, 0.6506], ["O", 0.7788, 0.4937, 0.9023], ["O", 0.3788, 0.911, 0.1238], ["Mg", 0.6466, 0.9639, 0.2965], ["Mg", 0.8137, 0.8041, 0.3157], ["O", 0.1683, 0.7032, 0.5105], ["Mg", 0.1739, 0.0811, 0.4237], ["O", 0.1753, 0.2459, 0.3003], ["Mg", 0.3986, 0.3675, 0.0403], ["Mg", 0.1257, 0.4022, 0.3742], ["Mg", 0.0293, 0.4041, 0.6462], ["Mg", 0.036, 0.1861, 0.2221], ["Mg", 0.0244, 0.668, 0.2073], ["Mg", 0.696, 0.7432, 0.5454], ["O", 0.5396, 0.7885, 0.6305], ["O", 0.5404, 0.4511, 0.0277], ["O", 0.6028, 0.0612, 0.0893], ["O", 0.4915, 0.0239, 0.6106], ["Mg", 0.3041, 0.0222, 0.6333], ["O", 0.4886, 0.0237, 0.3479], ["O", 0.201, 0.868, 0.9674], ["O", 0.6803, 0.1226, 0.3674], ["Al", 0.8212, 0.9285, 0.8426], ["Mg", 0.3249, 0.817, 0.8475], ["O", 0.4302, 0.6733, 0.1284], ["Mg", 0.898, 0.5447, 0.0122], ["Mg", 0.3652, 0.9302, 0.2894], ["Mg", 0.6913, 0.0483, 0.5331], ["O", 0.4941, 0.3121, 0.4073], ["Mg", 0.3018, 0.5642, 0.1956], ["Mg", 0.9694, 0.2312, 0.5071], ["O", 0.4781, 0.8768, 0.9067], ["Mg", 0.4483, 0.023, 0.0065], ["O", 0.8534, 0.1066, 0.5573], ["O", 0.7029, 0.0113, 0.7889], ["O", 0.685, 0.2706, 0.8192], ["O", 0.3928, 0.5113, 0.3242], ["O", 0.2506, 0.4056, 0.4872], ["O", 0.2525, 0.1326, 0.7569], ["O", 0.532, 0.5466, 0.8096], ["O", 0.8313, 0.7752, 0.8053], ["Mg", 0.8431, 0.1073, 0.3499], ["Al", 0.6895, 0.5633, 0.387], ["Al", 0.3308, 0.1828, 0.8765], ["O", 0.9846, 0.3967, 0.4665], ["Mg", 0.2104, 0.5492, 0.5815], ["O", 0.1734, 0.4723, 0.7378], ["O", 0.8816, 0.6896, 0.1081], ["Mg", 0.1529, 0.6057, 0.8553], ["Mg", 0.3309, 0.2825, 0.3601], ["O", 0.8849, 0.2536, 0.2691], ["O", 0.0449, 0.0408, 0.1173], ["O", 0.2578, 0.428, 0.1126], ["O", 0.5721, 0.6126, 0.4717], ["Mg", 0.2107, 0.989, 0.0886], ["Mg", 0.6222, 0.4188, 0.8772], ["O", 0.8351, 0.9681, 0.2538], ["Mg", 0.3651, 0.4645, 0.762], ["Mg", 0.9864, 0.1508, 0.9852], ["Mg", 0.2616, 0.2724, 0.6107], ["Mg", 0.8554, 0.346, 0.8438], ["Mg", 0.1335, 0.3627, 0.8908]]}, "structure_after_r2scan": {"lattice_angstrom": [[11.754, 0.129, 0.194], [0.129, 11.315, 0.112], [0.194, 0.112, 11.134]], "sites_fractional": [["Mg", 0.4195, 0.4435, 0.4929], ["O", 0.9545, 0.5846, 0.6512], ["O", 0.9597, 0.82, 0.5846], ["Mg", 0.7584, 0.1978, 0.6821], ["Mg", 0.294, 0.7615, 0.0724], ["Mg", 0.0783, 0.1282, 0.7244], ["O", 0.0124, 0.2674, 0.8386], ["O", 0.8071, 0.6532, 0.4202], ["Mg", 0.5232, 0.4108, 0.2393], ["O", 0.0881, 0.2769, 0.07], ["Al", 0.9454, 0.7259, 0.7118], ["Mg", 0.6594, 0.2838, 0.4139], ["O", 0.2919, 0.1171, 0.016], ["Al", 0.7962, 0.3006, 0.1566], ["Mg", 0.9718, 0.9848, 0.5334], ["O", 0.8589, 0.3355, 0.6747], ["Mg", 0.3685, 0.7383, 0.5719], ["Mg", 0.0566, 0.8853, 0.9098], ["O", 0.8022, 0.9138, 0.9891], ["Mg", 0.6813, 0.5329, 0.0927], ["Mg", 0.2455, 0.2469, 0.1309], ["Mg", 0.5312, 0.8068, 0.0769], ["O", 0.3102, 0.1444, 0.4856], ["Mg", 0.5506, 0.1656, 0.2262], ["O", 0.6566, 0.3011, 0.211], ["O", 0.1266, 0.001, 0.5879], ["Mg", 0.6374, 0.1254, 0.9154], ["O", 0.3115, 0.3329, 0.8954], ["O", 0.6288, 0.2033, 0.579], ["O", 0.4747, 0.1391, 0.8635], ["O", 0.4075, 0.3282, 0.6498], ["O", 0.8304, 0.203, 0.0331], ["O", 0.1941, 0.695, 0.1986], ["O", 0.0069, 0.0717, 0.3754], ["O", 0.2944, 0.852, 0.6794], ["Mg", 0.1845, 0.7801, 0.351], ["O", 0.8317, 0.4506, 0.1443], ["Mg", 0.1039, 0.4395, 0.1191], ["Mg", 0.5446, 0.9214, 0.7473], ["Mg", 0.729, 0.6443, 0.8307], ["Mg", 0.5268, 0.2311, 0.7151], ["O", 0.3968, 0.7949, 0.4037], ["Al", 0.7651, 0.7813, 0.0667], ["Mg", 0.7825, 0.0416, 0.0987], ["O", 0.749, 0.4242, 0.4344], ["O", 0.0872, 0.2483, 0.595], ["O", 0.0416, 0.5049, 0.2634], ["O", 0.626, 0.5589, 0.2523], ["O", 0.6645, 0.6923, 0.9929], ["Mg", 0.4609, 0.6001, 0.9633], ["O", 0.6723, 0.8185, 0.192], ["Mg", 0.0126, 0.9451, 0.2553], ["Mg", 0.9825, 0.6763, 0.4785], ["O", 0.6878, 0.8827, 0.4555], ["Mg", 0.8234, 0.4892, 0.5879], ["Mg", 0.4782, 0.1456, 0.4839], ["O", 0.9963, 0.7835, 0.3269], ["O", 0.3739, 0.5725, 0.6146], ["Mg", 0.8934, 0.438, 0.3215], ["O", 0.07, 0.7538, 0.7922], ["O", 0.4105, 0.2567, 0.1816], ["Mg", 0.1367, 0.8297, 0.6316], ["O", 0.3081, 0.6576, 0.9112], ["O", 0.0605, 0.5169, 0.9695], ["Mg", 0.5144, 0.8916, 0.4877], ["O", 0.7093, 0.5983, 0.6681], ["O", 0.9627, 0.0087, 0.828], ["O", 0.1989, 0.9508, 0.2944], ["Mg", 0.4875, 0.6561, 0.3157], ["Mg", 0.5401, 0.6008, 0.657], ["O", 0.778, 0.4886, 0.9109], ["O", 0.3837, 0.9076, 0.1279], ["Mg", 0.6521, 0.9622, 0.293], ["Mg", 0.8163, 0.8025, 0.3218], ["O", 0.1624, 0.6982, 0.5092], ["Mg", 0.1661, 0.0909, 0.4213], ["O", 0.1733, 0.2429, 0.3], ["Mg", 0.4029, 0.3633, 0.0374], ["Mg", 0.1148, 0.3933, 0.3868], ["Mg", 0.0251, 0.4034, 0.6719], ["Mg", 0.0371, 0.1857, 0.2222], ["Mg", 0.0283, 0.6685, 0.1998], ["Mg", 0.689, 0.7321, 0.552], ["O", 0.5361, 0.7816, 0.6382], ["O", 0.5404, 0.4515, 0.0402], ["O", 0.6075, 0.0647, 0.083], ["O", 0.4869, 0.0182, 0.6092], ["Mg", 0.3027, 0.0213, 0.6277], ["O", 0.4952, 0.02, 0.3458], ["O", 0.2041, 0.8728, 0.9708], ["O", 0.6839, 0.119, 0.3621], ["Al", 0.8253, 0.9367, 0.8336], ["Mg", 0.325, 0.8222, 0.8465], ["O", 0.4328, 0.671, 0.1261], ["Mg", 0.9028, 0.5437, 0.0135], ["Mg", 0.3674, 0.9337, 0.2959], ["Mg", 0.689, 0.0443, 0.5312], ["O", 0.4935, 0.3029, 0.3983], ["Mg", 0.3062, 0.5639, 0.2027], ["Mg", 0.9386, 0.258, 0.528], ["O", 0.4765, 0.877, 0.9056], ["Mg", 0.4452, 0.023, 0.012], ["O", 0.8482, 0.1069, 0.5498], ["O", 0.7077, 0.0195, 0.7758], ["O", 0.6756, 0.2688, 0.8256], ["O", 0.4025, 0.5097, 0.325], ["O", 0.2497, 0.4038, 0.4783], ["O", 0.2476, 0.1372, 0.7523], ["O", 0.509, 0.5211, 0.8122], ["O", 0.8277, 0.7833, 0.794], ["Mg", 0.8459, 0.1062, 0.3544], ["Al", 0.6894, 0.5595, 0.3891], ["Al", 0.3266, 0.1793, 0.8728], ["O", 0.974, 0.4232, 0.4792], ["Mg", 0.2147, 0.5455, 0.5764], ["O", 0.1733, 0.4724, 0.7397], ["O", 0.8905, 0.6988, 0.0973], ["Mg", 0.1557, 0.6129, 0.8587], ["Mg", 0.3311, 0.2849, 0.3503], ["O", 0.8893, 0.2591, 0.2763], ["O", 0.0454, 0.0392, 0.1064], ["O", 0.2657, 0.4288, 0.1169], ["O", 0.5741, 0.6146, 0.4741], ["Mg", 0.2132, 0.9864, 0.1003], ["Mg", 0.6231, 0.4209, 0.8831], ["O", 0.8356, 0.9677, 0.2493], ["Mg", 0.358, 0.4562, 0.7602], ["Mg", 0.9963, 0.1605, 0.9821], ["Mg", 0.2547, 0.2693, 0.604], ["Mg", 0.8457, 0.3291, 0.8559], ["Mg", 0.136, 0.365, 0.8981]]}, "run_times": ["r²SCAN and HSE06 on the channel's crystal in our DFT code (8 atoms): 8 s on 16 vCPUs (Intel Xeon).", "melt, quench and vibrations of the glass with PET-MAD, 6 runs (131 atoms): 1,140 to 2,102 s each on 4 vCPUs (AMD EPYC, Intel Xeon).", "r²SCAN relaxation of the glass in our DFT code, 6 runs (131 atoms): 103 to 447 s each on 16 vCPUs (AMD EPYC, Intel Xeon).", "levels of the glass in our DFT code, once with HSE06 and twice with dielectric-dependent PBE0, 6 runs (131 atoms): 285 to 595 s each on 16 vCPUs (AMD EPYC).", "melt and quench of the insulator on the channel with PET-MAD, 10 runs (303 atoms): 625 to 1,779 s each on 16 vCPUs (AMD EPYC, Intel Xeon).", "r²SCAN relaxation of the stack in our DFT code, 10 runs (399 atoms): 185 to 475 s each on 16 vCPUs (Intel Xeon)."]}